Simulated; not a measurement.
{"formula": "Ca3SiN3F", "space_group": "C2/c", "property": "spin–orbit splittings at the band edges", "method": {"name": "r²SCAN with spin–orbit coupling", "program": "dft", "known_error": "In our tests on 11 semiconductors with no atom heavier than tellurium, r²SCAN's split-off energies were typically 5% under the measured ones (in Carrier and Wei, arXiv:cond-mat/0403409), while its gaps are usually too narrow, and its spin splittings have had only one test against measurement (Sakano et al., arXiv:1205.3005)."}, "notes": ["The bands, and so the gap, were made self-consistent with spin–orbit coupling, with no atom moved.", "The crystal has an inversion, which with time reversal keeps every level twofold, so no band's spins are split.", "Coordinates of k are in the reciprocal axes of the conventional cell.", "The remaining notes are on the crystal's structure and ground state.", "The gap in r²SCAN is typically 20 to 30% too narrow, by our tests."], "structure": {"cell": {"a": 5.193, "b": 10.361, "c": 16.271, "beta": 91.38}, "sites": [["Ca", "8f", 0.2343, 0.0131, 0.312], ["Ca", "8f", 0.2355, 0.311, 0.8725], ["Ca", "8f", 0.2433, 0.3954, 0.4757], ["Si", "8f", 0.2357, 0.305, 0.3107], ["N", "4e", 0, 0.23, 0.25], ["N", "4e", 0, 0.7963, 0.25], ["N", "8f", 0.1957, 0.4681, 0.3362], ["N", "8f", 0.2374, 0.293, 0.6023], ["F", "8f", 0.2342, 0.1055, 0.9735]], "relaxed_in": "r²SCAN", "starting_structure": "a guess, made by putting other elements into another crystal's structure, and relaxing or resizing it with learned potentials"}, "values": {"r²SCAN_gap_without_the_coupling_eV": 2.97, "r²SCAN_gap_with_the_coupling_eV": 2.97, "valence_top_at": "near k = (0.11, 1, −0.17)", "conduction_bottom_at": "Γ", "valence_spin_splitting_meV": 0, "valence_spin_splitting_coefficient_α_eV_Å": 0, "conduction_spin_splitting_meV": 0, "conduction_spin_splitting_coefficient_α_eV_Å": 0}, "ground_state": {"method": "r²SCAN", "program": "dft", "energy_above_hull_meV_per_atom": 0, "magnetic_order": "none"}, "notes_on_the_results": {"notes": ["Without the coupling, neither edge is a threefold level that lies clear of the other bands, so no split-off energy is given."]}, "run_times": {"this_property": ["r²SCAN+SOC single point with band energies (32 atoms, 24 k-points, with a search for the band edges over many further k-points): 31 s on 16 vCPUs (AMD EPYC)."]}}